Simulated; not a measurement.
{"series": "A molecule breaks one of a surface atom's bonds (the proton's relay: none; the surface: α-cristobalite SiO₂(101) with 4.9 single silanols per nm²; the site: 1; the bond: to *O (a back bond); the atom's end groups: F₂; the atom's bonds to the solid: 2; the earlier steps: 1 × HF; the reacting element: Sn)", "what_changes": "the etchant", "about": "These values are gathered from the members' own records, and the series may have further members that aren't given here. A pair of members is compared in the methods that have both. The methods disagree on it if two put it in opposite orders, each by more than any stated margin, and it's otherwise too close to tell if one is within that margin. Signs are counted likewise. A percentage is null where the mean size is within the margin. Agreement between methods doesn't show that they're right.", "quantities": [{"quantity": "the adsorption energy, in eV"}, {"quantity": "the reaction energy, in eV", "methods_and_checks": ["Plane-wave PAW DFT on slabs in VASP 6.6.1, with no zero-point terms. A learned potential proposed the structures, r²SCAN+rVV10 converged them, and any other method is a single point on those. Where 17 saddles from the same search were set against experiments, mostly for small molecules on silicon and metals, r²SCAN+rVV10's energy from the gas was off by 0.38 eV on average (70% of their mean size), and too low in 16. Against seven measured activation energies of eliminations from silanes, halodisilanes and germanes in the gas, r²SCAN+rVV10 with zero-point terms was off by 0.18 eV on average (8%), and missed our mark on the changes between like reactions (0.28 eV off, or about 100% of their mean size). On those molecules ωB97M-V (7%) and CCSD(T) (5%) met our marks. The highest step of one atom's removal didn't predict the measured activation energies of eight whole etches of Si and SiO₂, and missed our mark. Three of those, all by halogens or their atoms, had a stage for which no path to a stable product was found, and the other five were off by 0.8 eV on average (about 80%). These checks, and any counts of repeated searches, are from calculations in our DFT code, another code. The quickest 26 of 28 steps that were searched afresh in both codes had the same sort of outcome, though in one a search found only a part of the path. Their r²SCAN+rVV10 barriers and other energies differed by a mean 0.018 eV (under 2%), and by at most 0.05 eV but for two reaction energies (0.13 and 0.28 eV), whose searches probably found different products. The other 2 weren't compared. RPBE has no dispersion term, so can put a state that dispersion binds, as it does a large adsorbed molecule, far too high. The methods' agreement is therefore also counted without it."], "agreement": {"margin": 0.03, "all methods but RPBE": {"on_each_pair's_order": {"agree": 1, "disagree": 0}}, "all methods": {"on_each_pair's_order": {"agree": 1, "disagree": 0}}, "HSE06-D3(BJ) against r²SCAN+rVV10": {"on_each_pair's_order": {"agree": 1, "disagree": 0}, "mean_difference": 0.17, "mean_absolute_difference_as_percent_of_the_mean_size": 23.4}, "rev-vdW-DF2 against r²SCAN+rVV10": {"on_each_pair's_order": {"agree": 1, "disagree": 0}, "mean_difference": 0.115, "mean_absolute_difference_as_percent_of_the_mean_size": 15.9}, "RPBE against r²SCAN+rVV10": {"on_each_pair's_order": {"agree": 1, "disagree": 0}, "mean_difference": 0.425, "mean_absolute_difference_as_percent_of_the_mean_size": 58.6}}}]}